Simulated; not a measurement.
{"formula": "Ba6SbAs2P", "space_group": "P2_1/c", "property": "Bader charges", "method": {"name": "r²SCAN+rVV10, with Bader's analysis of the density", "program": "our DFT code", "known_error": "In our tests on over 100 crystals, our DFT code's and VASP's mean charges of an element differed by 0.01 e in the median, and by about 0.3 e at most, in perchlorates, where our DFT code's match a calculation with all the electrons."}, "notes": ["A Bader charge is not an oxidation state: in a salt it's usually smaller, and in an alloy it also counts how the atoms share the space.", "Our own script averages the atoms' charges, and gives any maximum of the density on a bond between two like atoms of a non-metal or metalloid to those atoms.", "The values leave out spin–orbit coupling.", "The remaining notes are on the crystal's structure and ground state.", "Without spin–orbit coupling, a narrow gap in r²SCAN+rVV10 of a compound of Sb, Te, Hg or Tl can be too wide as well as too narrow."], "structure": {"cell": {"a": 8.301, "b": 8.781, "c": 13.963, "beta": 123.76}, "sites": [["Ba", "4e", 0.1312, 0.1635, 0.4525], ["Ba", "4e", 0.2125, 0.7028, 0.3936], ["Ba", "4e", 0.4184, 0.1034, 0.2604], ["Sb", "2a", 0, 0, 0], ["As", "4e", 0.2086, 0.0659, 0.7257], ["P", "2d", 0.5, 0, 0.5]], "relaxed_in": "r²SCAN+rVV10", "starting_structure": "a calculated one from the Alexandria database"}, "values": {"mean_charges_e": {"Ba": 1.27, "Sb": -1.87, "As": -1.91, "P": -1.94}, "mean_basin_volumes_Å3": {"Ba": 34.0, "Sb": 63.0, "As": 55.0, "P": 46.0}}, "ground_state": {"method": "r²SCAN+rVV10", "program": "our DFT code", "energy_above_hull_meV_per_atom": 97, "magnetic_order": "none"}, "run_times": {"this_property": ["Our DFT code, r²SCAN+rVV10 single point with Bader charges (20 atoms, 54 k-points): 31 s on 16 vCPUs (AMD EPYC)."]}}